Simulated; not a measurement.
{"material": "amorphous As₂₃Ga₁₇Se₆₀", "family": "selector and phase-change alloys", "design": {"base": "Se", "second": "As", "second_percent": 23, "third": "Ga", "third_percent": 17, "fourth": null, "fourth_percent": 0}, "nominal_atomic_percent": {"As": 23.0, "Ga": 17.0, "Se": 60.0}, "method": "A learned potential (a NEP) cooled 6 melts of about 100 atoms (starting temperature 1200 K) at 0.7 K/ps, under 0.3 GPa, and another, PET-MAD, annealed them. r²SCAN+rVV10 then relaxed each glass's atoms and volume at 0 K. The melts were cooled under a load, which was chosen to bring six trial glasses near their measured densities. So fast a quench leaves more disorder than a real glass has, and the composition may really crystallise or unmix. VASP then calculated the cells in r²SCAN+rVV10 at one k-point, without spin. A cell counts as relaxed if no force is over 0.15 eV/Å. A learned potential proposes how the ions follow a strain or a field, and directions in which it slides are pinned. That can leave one cell's modulus a fifth too high. The moduli are Voigt's averages, an upper bound. Neighbours are counted within 0.4 Å of the sum of their covalent radii but not across four-membered rings, and their means are over the atoms. The mean bond length averages each kind of bond's median. The formation energy is from the elements' crystals and molecules, whose runs had their own cutoff and k-meshes, with no correction. The electrons' responses are plain r²SCAN's. The spectrum is of independent electrons on a finer mesh, with the empty bands raised by HSE06's shift. Tauc's line is fitted where α is 100,000 to 400,000 per cm. The index is at 1550 nm, from that spectrum alone. The index leaves out the defects' absorption, below the Tauc gap or under 0.25 eV in r²SCAN. A nearly gapless cell's index can be a fifth from the others'.", "check_against_measurements": {"summary": "Against measurements on chalcogenide films and glasses, this method's mean error, and its root-mean-square error in a change, were: density 3% low and 4% (32 cases, and 1 with no value); Young's modulus 14% low and 20% (32 cases); index 7% high and 11% (18 cases); dielectric constant κ 4% high and 24% (8 cases, and 2 with no value); Tauc gap 22% low and 29% (27 cases). Over amorphous materials of all sorts, they were 1% high and 2% for 50 bond lengths, and 1% high and 13% for 53 coordination numbers. Between like materials the Tauc gap did no better than predicting no change. There were too few cases to judge dielectric constant κ. No formation energy or thermal conductivity was compared.", "properties": {"density": {"bar": "met", "least_change_taken_as_resolved": "10%"}, "Young's modulus": {"bar": "missed, with an error in a change of 20%, against a bar of 13% and 44% for predicting no change", "least_change_taken_as_resolved": "22%"}, "refractive index": {"bar": "missed, with an error in a change of 11%, against a bar of 3.5% and 22% for predicting no change", "least_change_taken_as_resolved": "13%"}, "mean bond length": {"bar": "missed, with an error in a change of 2.7% among films, against a bar of 2% and 22% for predicting no change", "least_change_taken_as_resolved": "4%"}, "mean coordination number": {"bar": "missed, with an error in a change of 13% (15% among films), against a bar of 10% and 69% for predicting no change", "least_change_taken_as_resolved": "17%"}}, "failed": {"Tauc gap, between like materials": "an error in a change of 29%, against a bar of 9% and 24% for predicting no change"}}, "remarks": ["Tauc's line is fitted to the cells' mean r²SCAN spectrum of independent electrons, raised by that much, where α is 100,000 to 400,000 cm⁻¹."], "density_g_per_cm3": {"mean": 4.534, "standard_error": 0.035, "cells": 6}, "youngs_modulus_gpa": {"mean": 22.042, "standard_error": 1.071, "cells": 6}, "refractive_index": {"mean": 2.747, "standard_error": 0.045, "cells": 4}, "tauc_gap_ev": {"mean": 1.499, "standard_error": 0.098, "cells": 4}, "mean_coordination": {"mean": 2.723, "standard_error": 0.003, "cells": 6}, "mean_bond_length_angstrom": {"mean": 2.425, "standard_error": 0.001, "cells": 6}, "formation_energy_ev_per_atom": {"mean": -0.26, "standard_error": 0.002, "cells": 6}, "reuss_lower_bound_on_youngs_modulus_gpa": 19.983, "neighbours": {"As": {"As": {"number": 0.377, "median_distance_angstrom": 2.542}, "Se": {"number": 2.681, "median_distance_angstrom": 2.419}}, "Ga": {"Se": {"number": 3.99, "median_distance_angstrom": 2.425}}, "Se": {"As": {"number": 1.028, "median_distance_angstrom": 2.419}, "Ga": {"number": 1.131, "median_distance_angstrom": 2.425}, "Se": {"number": 0.072, "median_distance_angstrom": 2.35}}}, "spectrum": {"note": "Near and below the gap it includes the defect states that so fast a quench leaves.", "photon_energy_ev": [0.5, 1.0, 1.5, 2.0, 2.5, 3.0, 3.5, 4.0, 4.5], "epsilon_2": [23.1, 2.631, 0.955, 1.69, 3.596, 5.762, 7.36, 8.416, 8.863]}, "notes_on_the_results": {"remarks": ["Cell 1 gave no response to a field. Its gap in r²SCAN is under 0.25 eV, which is too narrow for a finite field.", "Cell 2 gave no response to a field. Its gap in r²SCAN is under 0.25 eV, which is too narrow for a finite field.", "Cell 3 gave no response to a field. Its gap in r²SCAN is under 0.25 eV, which is too narrow for a finite field.", "Cell 4 gave no response to a field. Its gap in r²SCAN is under 0.25 eV, which is too narrow for a finite field.", "HSE06's highest filled and lowest empty levels at Γ, which may be a defect's, lie 0.18, 0.22, 0.29, 0.13 eV apart in the cells. It puts the six levels on each side of the gap 0.41 eV further apart, on average, than r²SCAN does.", "The cells' own indices are 2.829, 2.691, 2.816, 2.648, and those cells' mean density is 4.502 g/cm³."]}, "run_times": ["melt and quench on a learned NEP in LAMMPS, and an anneal on PET-MAD-S 1.6, 6 runs (100 atoms): 769 to 1,109 s each on 4 vCPUs (AMD EPYC, Intel Xeon).", "r²SCAN+rVV10 relaxation in VASP, 6 runs (100 atoms): 587 to 922 s each on 16 vCPUs (AMD EPYC, Intel Xeon).", "a step, with no result, 4 runs: 90 to 163 s each on 16 vCPUs (AMD EPYC, Intel Xeon).", "r²SCAN+rVV10 elastic constants in VASP, 6 runs (100 atoms): 803 to 1,237 s each on 16 vCPUs (AMD EPYC, Intel Xeon).", "HSE06 levels in VASP, 4 runs (100 atoms): 166 to 1,307 s each on 16 vCPUs (AMD EPYC, Intel Xeon).", "r²SCAN optical spectrum in VASP, 4 runs (100 atoms): 471 to 866 s each on 16 vCPUs (AMD EPYC)."]}